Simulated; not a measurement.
{"formula": "Sc2IO6", "space_group": "P4_2/mnm", "property": "orbital make-up of the electronic states", "method": {"name": "r²SCAN, with Löwdin's projections of the states", "program": "our DFT code", "known_error": "In our tests on 61 crystals, our DFT code and VASP agreed within 0.05 eV on a centre and 1 point on a share nine times in ten, but another choice of orbitals often changes a share by 10 to 60% of itself, and typically moves a centre by 0.1 eV, or by 0.3 for an early metal's d and 0.7 for a metal's p."}, "notes": ["Our DFT code projects the states on free atoms' orbitals, made orthogonal by Löwdin's method, and our own script averages over energy, so counts and shares are approximate.", "A shell's centre is the mean energy of the middle 80% of its filled states, over all its element's atoms, and its marks are the means around their 10% and 90% points. Its count includes its share of the bonds, so a formally empty shell has one too.", "What a shell has below the lowest energy that is counted, as in the 2s bands of N, O and F, is left out, so its count can be short.", "Energies are from the Fermi level, and states are counted down to −12 eV. A shell may have gaps between its marks, so its centre is a mean and needn't be a level. Weight in a distant band can pull a mark far out, and the centre too.", "Densities of states are of both spins, and are converged to about 5%, except beside narrow peaks and in dips. Those at the Fermi level are averaged over about 0.1 eV, so beside a steep edge they take in its tail.", "The rest of the states lies in shells that aren't named, such as most elements' outer s, or in no orbital, as between the atoms. Most metals' empty p shells aren't projected on, so their neighbours' counts and shares take in part of that weight.", "The d shell of Sc is wide enough to take in part of the neighbours' states, so its weight in the filled states and at the Fermi level can be too high.", "These states are calculated without spin–orbit coupling, which would split I 5p."], "values": {"filled_shells": {"Sc 3d": {"electrons_per_atom": 1.1, "centre_eV": -4.37, "lower_mark_eV": -7.1, "upper_mark_eV": -2.0}, "I 5p": {"electrons_per_atom": 1.7, "centre_eV": -7.8, "lower_mark_eV": -8.2, "upper_mark_eV": -7.1}, "O 2p": {"electrons_per_atom": 4.9, "centre_eV": -4.04, "lower_mark_eV": -6.9, "upper_mark_eV": -2.5}}, "states_at_the_fermi_level_per_eV_per_atom": 0.33, "mean_states_per_eV_per_atom_in_ranges_from_the_fermi_level": {"−1.5 to 0 eV": 0.074, "−0.3 to 0 eV": 0.32, "0 to 0.3 eV": 0.34, "0 to 1.5 eV": 0.074}, "shares_at_the_fermi_level_percent": {"O 2p": 58, "Sc 3d": 14, "I 5p": 1, "the rest": 28}, "states_at_the_fermi_level_per_eV_per_atom_of_its_element": {"Sc 3d": 0.2, "I 5p": 0.017, "O 2p": 0.28}}, "structure": {"cell": {"a": 4.782, "c": 9.585}, "sites": [["Sc", "4e", 0, 0, 0.3336], ["I", "2a", 0, 0, 0], ["O", "4f", 0.2947, 0.2947, 0], ["O", "8j", 0.3096, 0.3096, 0.3417]], "relaxed_in": "r²SCAN", "starting_structure": "a calculated one from the Alexandria database"}, "ground_state": {"method": "r²SCAN", "program": "our DFT code", "energy_above_hull_meV_per_atom": 71, "magnetic_order": "none"}, "notes_on_the_results": {"notes": ["Within 1.5 eV of the Fermi level the density of states, per eV and atom and averaged over about 0.1 eV, is highest (0.35) at −0.10 eV. It stays above half of that from −0.28 to +0.33 eV. Within 1.5 eV of the Fermi level it is lowest (0.000) at +1.45 eV."]}, "run_times": {"this_property": ["Our DFT code, r²SCAN single point with density of states (18 atoms, 256 k-points, 1,372-point k-mesh for the density of states): 28 s on 16 vCPUs (Intel Xeon)."]}}